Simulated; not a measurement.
{"formula": "Ga2TeS2", "space_group": "I4_1md", "property": "point defect", "of": {"defect": "F on S's site"}, "method": {"name": "r²SCAN+rVV10 supercell at one k-point, searched from several starting structures in PBEsol, corrected for its size, and set against HSE06's band edges", "program": "VASP 6.6.1, with our DFT code for the band edges and the permittivity, and pydefect 0.10.1 for the correction", "known_error": "Twenty donors' levels were 0.15 eV from measured ones on average, but the seven deeper than 0.1 eV were 0.4 off and the worst 1.4; formation energies were 0.5 eV off for Schottky and Frenkel pairs, nearly all in halides, and a like calculation of neutral oxygen vacancies was 0.8 eV off."}, "notes": ["Charges from +1 to −3 were calculated, in a supercell of 50 atoms whose images lie 10.1 Å apart. There, at one mean-value k-point, away from Γ, VASP relaxed 20 defect structures with PBEsol, and then, with r²SCAN+rVV10, the best at each charge that the defect held. A relaxation stops, often at its first step in the second functional, once it is predicted to gain under 4 meV more in the first or 8 meV in the second, and that gain is counted. One that runs out of steps may have up to 50 meV left. The size correction (after Kumagai and Oba) uses a static permittivity of 7.4 to 9.1 by axis.", "F₂ is taken as no richer than at 1000 K and 1 bar, and all else is at 0 K.", "The remaining notes are on the crystal's structure and ground state.", "The gap in r²SCAN+rVV10 is typically 20 to 30% too narrow, by our tests.", "With spin–orbit coupling a gap in r²SCAN+rVV10 is usually too narrow, so it needn't be nearer the real one than the gap without."], "caution": "Some of these results are doubtful; see the notes after them.", "values": {"host_band_gap_eV": 3.02, "stable_charges": [1, -1], "transition_levels": [{"charges": "+1/-1", "above_valence_band_eV": 1.51, "below_conduction_band_eV": 1.5}], "formation_energy_with_fermi_level_at_valence_band_top_eV": {"+1": 0.08, "0": 1.95, "-1": 3.11, "-2": 6.21, "-3": 9.25}, "formation_energy_with_fermi_level_in_mid_gap_eV": 1.59, "growth_for_these_energies": {"favours_the_defect": "most", "chemical_potentials_from_elements_at_0_K_eV": {"F": -3.77, "S": -1.07}, "in_equilibrium_with": ["solid GaF₃ from the Materials Project", "solid GaS from the Materials Project", "solid GaTe from the Materials Project"]}, "capture_of_a_carrier": {"charge_before": 0, "captures": "electron", "zero_phonon_line_eV": 1.86, "relaxation_energy_eV": 1.34, "mean_phonon_energy_meV": null, "huang_rhys_factor": null, "classical_barrier_to_nonradiative_capture_eV": null, "emission_peak_if_radiative_eV": null, "emission_width_at_300_K_eV": null}}, "structure": {"cell": {"a": 7.079, "c": 10.117}, "sites": [["Ga", "8b", 0, 0.2222, 0], ["Te", "4a", 0, 0, 0.5883], ["S", "8b", 0, 0.2579, 0.2248]], "relaxed_in": "r²SCAN+rVV10", "starting_structure": "a calculated one from the Materials Project"}, "ground_state": {"method": "r²SCAN+rVV10", "program": "our DFT code", "energy_above_hull_meV_per_atom": 0, "magnetic_order": "none"}, "notes_on_the_results": {"notes": ["Aligned by the mean electrostatic potential, HSE06's valence-band top lies 0.30 eV below r²SCAN+rVV10's, and its conduction-band bottom 0.28 eV above r²SCAN+rVV10's, whose gap is 2.43 eV with the supercell's settings. These values leave out spin–orbit coupling, which narrows the ground state's gap by 0.12 eV. Unless it is said below, a deep level stays put while those edges move, so its depth changes by that edge's shift.", "The level (+1/−1) takes more than one electron at once (negative U), and there the charge 0 lies 0.36 eV higher.", "At a charge of +1, it has 2 Ga at 1.95 to 2.01 Å, where S had 3 Ga at 2.29 to 2.34 Å (of which 1 Ga is now 2.96 Å away), and lies 0.7 Å off the site. At a charge of −1, it has 2 Ga at 1.88 to 2.20 Å, where S had 3 Ga at 2.29 to 2.34 Å (of which 1 Ga is now 2.95 Å away), and lies 1.2 Å off the site.", "At a charge of −3 it or the atoms near it can rearrange, but the best such structure that was found misses being stable by 0.11 eV where it comes nearest: it has 1 Ga at 1.87 Å, where S had 3 Ga at 2.29 to 2.34 Å (of which 2 Ga are now 2.92 to 3.01 Å away), and lies 1.2 Å off the site, and one Ga atom has moved 0.9 Å off its site.", "At a charge of 0 the defect can capture an electron from the conduction-band bottom, which frees 1.86 eV. The atoms then rearrange, by 15.2 amu^½ Å in mass-weighted distance, and give 1.34 eV to phonons, so the emission peaks at 0.52 eV. An atom moves by 1.5 Å or more, so that distance is too long if a like site lies nearer. By the forces that set off that motion, the phonons' mean energy is 11 meV, and so the Huang–Rhys factor is 119. That makes the band 0.29 eV wide at half its height in the cold, and 0.62 eV at 300 K. The two states' parabolas cross 0.05 eV up, which is the classical barrier to capture without light. Any error in HSE06's gap passes into these energies. This capture is at the level (0/−1), 1.16 eV above the valence-band top and 1.86 eV below the conduction-band bottom. That isn't among the levels above, since the state at a charge of 0 misses being stable by 0.36 eV where it comes nearest. In that state, with one unpaired electron and 64% of the atoms' spin on two Ga and one Te, it has 2 Ga at 1.93 to 1.99 Å, where S had 3 Ga at 2.29 to 2.34 Å (of which 1 Ga is now 3.57 Å away), and lies 0.7 Å off the site, and one Ga atom has moved 1.1 Å away from the defect's site. One pair of parabolas doesn't describe so long a move, so the phonons' energy, the Huang–Rhys factor and the barrier can't be trusted. By these energies so much of what the capture frees goes to phonons that it would hardly give light, so its peak and width are only for information. In our tests in GaN, this method's emission peaks were 0.15 to 0.9 eV too low.", "These further numbers aren't settled. At a charge of 0 the search for a trapped hole found one that is bound by 1.18 eV, but only 24% of it lies on its leading atom. The distortion that traps the hole costs 0.78 eV, so that its light would peak at 1.05 eV.", "The size correction reaches 2.0 eV, so the energy at a charge of −3 is less sure. Only the nearest neighbours are listed, so longer bonds may be left out. HSE06 often makes so wide a gap too narrow, by a few tenths of an eV or, in the widest, by over 2 eV, so levels may lie further from one edge or both than is given, and one just inside the true gap may be missed. The edges' error also passes into the formation energies of charged states, and of those with a shallow or localised carrier."]}, "run_times": {"this_property": ["Our DFT code, r²SCAN single point, 2 runs (10 atoms): 7 s (75 k-points) and 13 s (144 k-points) on 4 vCPUs.", "Our DFT code, r²SCAN single point with band energies, 3 runs (10 atoms, 75 k-points): from 12 s (bands at 4 k-points) to 16 s (bands at 43 k-points) on 4 vCPUs, summing to 42 s.", "Our DFT code, HSE06 single point with band energies (10 atoms, 75 k-points, bands at 2 k-points): 81 s on 16 vCPUs (AMD EPYC).", "Our DFT code, r²SCAN DFPT Γ-point phonons, permittivity and Born charges with their ground state (10 atoms, 75 k-points, further k-points of its own for the field's response): 33 s on 16 vCPUs (AMD EPYC).", "pydefect, finite-size charge corrections, 26 runs: 2 to 4 s each on 4 vCPUs (AMD EPYC), summing to 69 s.", "Its runs, timed or not, include those on the perfect crystal, and any on an element, but not those behind its hull of competing phases."]}}